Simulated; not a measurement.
{"formula": "CdAu2F8", "space_group": "P4/mcc", "property": "Mössbauer parameters", "of": {"nucleus": "197Au"}, "method": {"name": "r²SCAN", "program": "dft", "known_error": "Those of linear gold(I) were 11 to 38% too small, and those of square-planar gold(III) up to 1.9 mm/s off, most of all where the measured one is near zero."}, "notes": ["Spin–orbit coupling is left out, which can move the gradients at and beside Au. In our tests it moved some heavy elements' by next to nothing, and Bi's in Bi₂Se₃ by over half.", "The remaining notes are on the crystal's structure and ground state.", "In our tests on compounds of Rh, Ir, Pd, Pt or Au with oxygen or a halogen, the gap in r²SCAN was typically 30 to 50% narrower than HSE06's, which may itself be too wide.", "With spin–orbit coupling a gap in r²SCAN is usually too narrow, so it needn't be nearer the real one than the gap without."], "caution": "The crystal's structure or ground state is in some doubt; see the notes after the results.", "values": {"sites": {"Au": {"isomer_shift_mm_per_s": null, "quadrupole_splitting_mm_per_s": -2.43, "Vzz_1e21_V_per_m2": -22.9, "asymmetry": 0.14, "Vzz_axis": "at right angles to c"}}}, "structure": {"cell": {"a": 5.755, "c": 10.317}, "sites": [["Cd", "2a", 0, 0, 0.25], ["Au", "4e", 0, 0.5, 0], ["F", "16n", 0.1468, 0.3073, 0.1302]], "relaxed_in": "r²SCAN", "starting_structure": "a measured one from the Crystallography Open Database"}, "ground_state": {"method": "r²SCAN", "program": "dft", "energy_above_hull_meV_per_atom": 0, "magnetic_order": "none"}, "notes_on_the_results": {"notes": ["The parameters are for atoms at rest. Velocities are for the γ ray of 77.3 keV. The splitting has the sign of eQVzz, for the ground level's tabulated quadrupole moment Q of +547 mb (Stone, IAEA, INDC(NDS)-0833, 2021).", "At Au the isomer shift comes out as −0.82 mm/s.", "By Löwdin's projections in the DFT code, Au's d orbitals hold 8.81 electrons, and dxy + dx²−y² − (dxz + dyz)/2 − dz² is −0.92, with z along the axis of Vzz. These counts move charge from anions to cations, so they compare only between sites with like neighbours, and to about 0.03 electron. A positive imbalance makes Vzz more positive, but uneven p orbitals, which aren't counted, often outweigh it.", "The isomer shift is against a source in Pt, from the density at the nucleus by a straight line that is fitted to the measured shifts of 12 sites. It misses those by nearly a fifth of their range, so the shift isn't given as a value.", "The remaining notes are on the crystal's structure and ground state.", "Learned potentials relaxed some other structures of this formula and put them higher, and DFT didn't calculate them, so one may still be lower."]}, "run_times": {"this_property": ["r²SCAN single point with electric field gradients (22 atoms, 128 k-points): 42 s on 4 vCPUs (Intel Xeon).", "r²SCAN single point (22 atoms, 128 k-points): 25 s on 4 vCPUs (AMD EPYC).", "Together these used 4.5 vCPU-minutes."]}}